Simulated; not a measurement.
{"formula": "C6H8N2NiO4S", "space_group": "Cmcm", "property": "electronic permittivity and Born charges", "method": {"name": "HSE06 perturbation theory, with the ions held, on the structure from r²SCAN+rVV10, in its magnetic order and averaged over that order's domains", "program": "dft", "known_error": "In our tests of HSE06 on 15 magnetic insulators, beside four in which it gave no value or didn't finish, the electronic permittivity was typically 6% from the measured one, and no crystal's mean error was much over 10%, except in two compounds of Eu, whose values were 20 and 51% too high, but no tested crystal was molecular or hydrogen-bonded."}, "notes": ["The indices and the reflectance, at normal incidence, hold well below the gap and above the vibrations, and the polarisability is by Clausius and Mossotti's relation. A single permittivity is a mean over directions, and the single index and the reflectance follow from the mean electronic permittivity. The principal indices are listed lowest first, and the birefringence is their spread.", "Tensors have x along a and y in the plane of a and b, and a Born tensor is that of the atom at its site's listed position, with a row for each direction of the field. An element's sites are numbered in the structure's order.", "The structure's stability wasn't tested in HSE06.", "The remaining notes are on the crystal's structure and ground state.", "Without a U, the gap in r²SCAN+rVV10 of a compound with moments on an open d shell can be several times too narrow.", "r²SCAN+rVV10 can choose the wrong magnetic order, or give one to a crystal that really has none."], "structure": {"cell": {"a": 6.426, "b": 7.149, "c": 16.232}, "sites": [["N", "8f", 0, 0.1974, 0.1502], ["H", "16h", 0.1283, 0.2799, 0.1565], ["H", "16h", 0.1678, 0.4084, 0.5654], ["Ni", "4c", 0, 1.0182, 0.25], ["C", "8f", 0, 0.1006, 0.0734], ["C", "16h", 0.1873, 0.0498, 0.0366], ["O", "8f", 0, 0.2414, 0.6771], ["O", "8g", 0.1829, 0.5064, 0.25], ["S", "4c", 0, 0.633, 0.25]], "relaxed_in": "r²SCAN+rVV10", "starting_structure": "a measured one from the Crystallography Open Database"}, "values": {"electronic_permittivity": 3.12, "refractive_index": 1.77, "principal_refractive_indices": [1.66, 1.776, 1.861], "birefringence": 0.201, "reflectance_below_the_gap": 0.077, "electronic_polarisability_Å3_per_formula_unit": 18.4, "electronic_permittivity_tensor": [[3.15, 0, 0], [0, 2.75, 0], [0, 0, 3.46]], "born_charges_e": [{"site": "N", "mean": -0.95, "tensor": [[-0.46, 0, 0], [0, -0.63, -0.25], [0, -0.03, -1.77]]}, {"site": "H1", "mean": 0.38, "tensor": [[0.38, 0.03, 0.08], [0.07, 0.36, 0.1], [0.16, -0.04, 0.39]]}, {"site": "H2", "mean": 0.13, "tensor": [[0.05, -0.01, 0.02], [0, 0.18, 0.05], [0.03, 0.01, 0.15]]}, {"site": "Ni", "mean": 2.15, "tensor": [[2.25, 0, 0], [0, 2.08, 0], [0, 0, 2.11]]}, {"site": "C1", "mean": 0.43, "tensor": [[-0.08, 0, 0], [0, 0.19, 0.44], [0, 0.67, 1.18]]}, {"site": "C2", "mean": -0.13, "tensor": [[0.03, -0.03, -0.15], [0.08, -0.17, 0.03], [0.19, -0.03, -0.23]]}, {"site": "O1", "mean": -1.55, "tensor": [[-1.1, 0, 0], [0, -1.85, -0.34], [0, -0.34, -1.69]]}, {"site": "O2", "mean": -1.67, "tensor": [[-2.4, 0.72, 0], [0.71, -1.59, 0], [0, 0, -1.01]]}, {"site": "S", "mean": 3.81, "tensor": [[3.97, 0, 0], [0, 4.22, 0], [0, 0, 3.25]]}]}, "ground_state": {"method": "r²SCAN+rVV10", "program": "dft", "energy_above_hull_meV_per_atom": 160, "magnetic_order": "antiferromagnetic"}, "run_times": {"this_property": ["HSE06 single point (88 atoms, 8 k-points, spin-polarised): 5.1 min on 16 vCPUs (Intel Xeon).", "HSE06 DFPT permittivity and Born charges with their ground state (88 atoms, 8 k-points, further k-points of its own for the field's response, spin-polarised): 16 min on 32 vCPUs (AMD EPYC).", "Together these used 9.8 vCPU-hours."]}}